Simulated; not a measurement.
{"formula": "BeSiN2", "space_group": "I-42d", "property": "point defect", "of": {"defect": "interstitial N"}, "method": {"name": "DD-RSH-CAM supercell at one k-point, with the atoms held where r²SCAN left them after a search in PBEsol, and corrected for its size", "program": "VASP 6.6.1, with our DFT code for the band gap and the permittivities, and pydefect 0.10.1 for the correction"}, "notes": ["Charges from +3 to −3 were calculated, in a supercell of 96 atoms whose images lie 9.5 Å apart. There, at one mean-value k-point, away from Γ, VASP relaxed 25 defect structures with PBEsol, and then, with r²SCAN, the best at each charge that the defect held. A relaxation stops, often at its first step in the second functional, once it is predicted to gain under 4 meV more in the first or 8 meV in the second, and that gain is counted. One that runs out of steps may have up to 50 meV left. The size correction (after Kumagai and Oba) uses a static permittivity of 8.2 to 8.4 by axis.", "Each charge's spin was chosen at a k-point that splits degenerate levels, and in PBEsol unless another came close there, so a higher one may be the true one. Only its likeliest places were calculated, so a lower one may have been missed. Only the nearest neighbours are listed, so longer bonds may be left out.", "The remaining notes are on the crystal's structure and ground state.", "The gap in r²SCAN is typically 20 to 30% too narrow, by our tests."], "caution": "Some of these results are doubtful; see the notes after them.", "values": {"host_band_gap_eV": 5.81, "stable_charges": [3, 2, 1, 0, -1], "further_charges_may_be_stable": true, "transition_levels": [{"charges": "+3/+2", "above_valence_band_eV": 0.09, "below_conduction_band_eV": 5.72}, {"charges": "+2/+1", "above_valence_band_eV": 1.14, "below_conduction_band_eV": 4.67}, {"charges": "+1/0", "above_valence_band_eV": 3.1, "below_conduction_band_eV": 2.71}, {"charges": "0/-1", "above_valence_band_eV": 4.4, "below_conduction_band_eV": 1.41}]}, "structure": {"cell": {"a": 4.051, "c": 8.116}, "sites": [["Be", "4a", 0, 0, 0], ["Si", "4b", 0, 0, 0.5], ["N", "8d", 0.2558, 0.25, 0.125]], "relaxed_in": "r²SCAN", "starting_structure": "a calculated one from the Alexandria database"}, "ground_state": {"method": "r²SCAN", "program": "our DFT code", "energy_above_hull_meV_per_atom": 0, "magnetic_order": "none"}, "notes_on_the_results": {"notes": ["VASP then ran DD-RSH-CAM on seven of the defect's structures and on the perfect cell, with the atoms held. Those are the states that were stable in r²SCAN or might become so, and the hybrid hasn't tested any other charge. The valence-band top is the perfect cell's highest level, moved by r²SCAN's step from its k-point to the true top, and the gap of 5.8 eV is DD-RSH-CAM's by our DFT code. DD-RSH-CAM's share of exact exchange falls from 100% at short range to 23% at long range, which is the inverse of the crystal's electronic permittivity, and is half way between at 0.3 Å.", "As the Fermi level rises through the gap, the defect's charge goes from +3 to +2, then +1, then 0, then −1. (+3/+2) lies 0.09 eV above the valence-band top and 5.72 eV below the conduction-band bottom. (+2/+1) lies 1.14 eV above the valence-band top and 4.67 eV below the conduction-band bottom. (+1/0) lies 3.10 eV above the valence-band top and 2.71 eV below the conduction-band bottom. (0/−1) lies 4.40 eV above the valence-band top and 1.41 eV below the conduction-band bottom.", "Counting from the valence-band top, the study from r²SCAN's energies, in HSE06's gap of 4.9 eV, has (+3/+2) at 0.11 eV; (+2/+1) at 0.96 eV; (+1/0) at 2.52 eV; (0/−1) at 3.82 eV. That puts (+3/+2) 4.76 eV, (+2/+1) 3.91 eV, (+1/0) 2.35 eV and (0/−1) 1.05 eV below HSE06's conduction-band bottom.", "At a charge of −1, it has 1 N at 1.45 Å, 1 Si at 1.62 Å and 1 Be at 1.75 Å, and one N atom has moved 0.8 Å away from it. At a charge of 0, with one unpaired electron and 66% of the atoms' spin on one N, it has 1 N at 1.39 Å and 1 Be at 1.52 Å. At a charge of +1, with two unpaired electrons and 79% of the atoms' spin on two N, it has 1 N at 1.27 Å. At a charge of +2, with one unpaired electron and 72% of the atoms' spin on one N, it has 1 N at 1.21 Å. At a charge of +3, it has 1 N at 1.17 Å.", "At a charge of +3, DD-RSH-CAM leaves a force of 2.9 eV/Å, net of any in the perfect cell, on an atom, so that state might gain up to some tenths of an eV by relaxing.", "That near the valence-band top, and at so high a charge, (+3/+2) may not lie in the gap at all, given the error of the correction for the cell's size. The search stops at a charge of +3, though the defect has more electrons to lose. So a level may be missing where the Fermi level is low.", "Another form of this crystal is 2 meV per atom lower, so this one may be unstable to a distortion that this supercell can't hold."], "on_the_method": {"known_error": "This sort of defect wasn't checked systematically, but donors' levels deeper than 0.1 eV were 0.4 eV from measured ones on average, and anion vacancies' 0.2 eV."}}, "run_times": {"this_property": ["Our DFT code, r²SCAN DFPT permittivity and Born charges with their ground state (8 atoms, 128 k-points, further k-points of its own for the field's response): 7 s on 4 vCPUs (AMD EPYC).", "Our DFT code, RPA@r²SCAN dielectric matrix at one q-point with its ground state (8 atoms, 9 k-points, 598 empty bands, 150 eV screening cutoff): 9 s on 4 vCPUs (Intel Xeon).", "Our DFT code, DD-RSH-CAM single point (8 atoms, 75 k-points): 6 s on 16 vCPUs (Intel Xeon).", "Our DFT code, DD-RSH-CAM's screened stand-in single point with band energies (8 atoms, 75 k-points, bands at 1 k-point): 9 s on 16 vCPUs (Intel Xeon).", "Our DFT code, r²SCAN single point (8 atoms, 128 k-points): 5 s on 4 vCPUs (Intel Xeon).", "Our DFT code, HSE06 single point with band energies (8 atoms, 75 k-points, bands at 1 k-point): 8 s on 16 vCPUs (Intel Xeon).", "Our DFT code, r²SCAN single point with band energies (8 atoms, 245 k-points, bands at 4 k-points): 5 s on 4 vCPUs (Intel Xeon).", "Our DFT code, r²SCAN DFPT Γ-point phonons, permittivity and Born charges with their ground state (8 atoms, 128 k-points, further k-points of its own for the field's response): 17 s on 4 vCPUs (AMD EPYC).", "pydefect, finite-size charge corrections, 35 runs: 1 to 3 s each on 4 vCPUs, summing to 75 s.", "Its runs, timed or not, include those on the perfect crystal, and the semilocal search for the defect's structures."]}}